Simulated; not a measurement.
{"solid": "HfSi", "about": "A crystal that was calculated as a possible film or rival in conductors' atomic layer deposition. It may be unstable, or no solid at these temperatures. It was relaxed from a database's structure, with no shaking. No other forms were searched, so this needn't be the lowest or the usual one.", "method": "Plane-wave PAW DFT, with no Hubbard U or spin–orbit coupling. rev-vdW-DF2 made the structures, and the other functionals are single points on those. Each energy had a search for lower electronic states, and is extrapolated to no smearing. optB88-vdW is close kin to rev-vdW-DF2, so their agreement shows little, and RPBE has no dispersion, which leaves layered and molecular crystals strained or unbound. Every functional's thermal terms come from rev-vdW-DF2's harmonic phonons (by phonopy), at a fixed volume, with no electronic, magnetic or configurational entropy. Melting, sublimation and other changes of phase are ignored.", "lab_check": "Against 26 measured enthalpies of formation of silicides and aluminides, the mean absolute error was 0.032 eV an atom (5.9% of the mean size) in rev-vdW-DF2, 0.046 (8.6%) in r²SCAN+rVV10, 0.049 (9.1%) in optB88-vdW and 0.026 (4.8%) in RPBE. In rev-vdW-DF2, 226 differences between them of over 0.1 eV an atom (0.29 on average) were 15% off, and 100% had the right sign. So rev-vdW-DF2 met our pass mark (0.07 eV an atom and 15%, with differences under 50% off and 85% right in sign). Other solids weren't checked.", "formation_in_eV_an_atom": {"from": "solid Hf and solid Si", "static_energy": {"rev-vdW-DF2": -0.796, "r²SCAN+rVV10": -0.882, "optB88-vdW": -0.725, "RPBE": -0.782}, "agreement_on_that": "The methods agree on the sign, and range over 0.16 eV an atom, or 20% of their mean.", "enthalpy_at_298_K": {"rev-vdW-DF2": -0.797, "r²SCAN+rVV10": -0.883, "optB88-vdW": -0.726, "RPBE": -0.782}, "free_energy_at_200_°C": {"rev-vdW-DF2": -0.776, "r²SCAN+rVV10": -0.862, "optB88-vdW": -0.705, "RPBE": -0.762}, "free_energy_at_300_°C": {"rev-vdW-DF2": -0.772, "r²SCAN+rVV10": -0.858, "optB88-vdW": -0.701, "RPBE": -0.757}, "free_energy_at_400_°C": {"rev-vdW-DF2": -0.768, "r²SCAN+rVV10": -0.854, "optB88-vdW": -0.697, "RPBE": -0.753}}, "in_rev-vdW-DF2": {"space_group": "Pnma (62)", "volume_in_Å³_an_atom": 17.0, "shortest_distances_in_Å": {"Hf–Hf": 3.337, "Hf–Si": 2.695, "Si–Si": 2.473}, "structure": {"cell": {"a_Å": 6.878, "b_Å": 3.778, "c_Å": 5.234, "alpha": 90.0, "beta": 90.0, "gamma": 90.0}, "fractional_positions": "Hf 0.6754 0.2500 0.3738; Hf 0.3246 0.7500 0.6262; Hf 0.8246 0.7500 0.8738; Hf 0.1754 0.2500 0.1262; Si 0.5439 0.2500 0.8589; Si 0.4561 0.7500 0.1411; Si 0.9561 0.7500 0.3589; Si 0.0439 0.2500 0.6411"}, "phonons": {"atoms_in_the_supercell": 32, "highest_in_cm⁻¹_with_no_LO–TO_splitting": 402, "zero_point_energy_in_eV_an_atom": 0.042, "entropy_at_298_K_in_J/K_a_mole_of_formula_units": 55.4}}, "run_times": ["rev-vdW-DF2 relaxation of a crystal (8 atoms): 24 s on 16 vCPUs (Intel Xeon).", "rev-vdW-DF2 single point, with a search for lower electronic states (8 atoms): 18 s on 16 vCPUs (AMD EPYC).", "r²SCAN+rVV10 single point, with a search for lower electronic states (8 atoms): 82 s on 16 vCPUs (Intel Xeon).", "optB88-vdW single point, with a search for lower electronic states (8 atoms): 21 s on 16 vCPUs (AMD EPYC).", "RPBE single point, with a search for lower electronic states (8 atoms): 20 s on 16 vCPUs (AMD EPYC).", "rev-vdW-DF2 forces for phonopy's finite displacements, in the DFT code (32 atoms): 75 s on 16 vCPUs (AMD EPYC)."]}